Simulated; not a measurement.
{"step": "CoCp(CO)2* → Co(cyclo[CCHCHCHCH])(CO)2* + H*", "covered_by": "N(CH3)2*, 4 in the cell, or 2.7 a nm²", "abbreviations": {"Cp": "cyclopentadienyl, C5H5"}, "face": "CoSi₂(111)", "about": "Part of a network of reactions for the thermal atomic layer deposition of CoSi2 on itself. The slab was cut from the crystal at rev-vdW-DF2's lattice (a = 5.349 Å), and is 10.7 Å thick, with its lowest 50% of atoms held and Si outermost. In rev-vdW-DF2 it had the lowest surface energy of 18 endings of 9 low-index faces that aren't polar, each in its smallest cell, at chemical potentials midway between those of the film's equilibria with its two neighbouring solids. In rev-vdW-DF2's tests of this slab with Cl, CO and an adatom, a finer k-mesh than the energies' moved an energy of adsorption by up to 0.02 eV (1.6%), a wider cell (where the site was the same) by 0.01 eV (1.2%), and more held layers by 0.09 eV (7.5%), where the percentages are of those energies' mean size.", "method": "Plane-wave PAW DFT in our DFT code. rev-vdW-DF2 made the structures and vibrations, from starts that learned potentials proposed, and r²SCAN+rVV10, optB88-vdW and RPBE are single points on those structures. optB88-vdW is close kin to rev-vdW-DF2, so their agreement shows little. RPBE has no dispersion, so it binds large fragments too weakly, to the slab and to each other. A star marks what is adsorbed. Energies are electronic, with no zero-point energy unless they say so. PET-MAD ran with D3 dispersion. The slab is Co48Si96, with its lowest 72 atoms held, in a cell of 1.49 nm² by 30 Å, with a dipole correction. Its k-mesh is 2×2 shifted for structures and 3×3 shifted for energies, which are extrapolated from a Gaussian smearing of 0.2 eV. Each energy had a search for lower electronic states. rev-vdW-DF2's also tested for a magnet, and the other methods have spin only where it found one. In a bond or a structure the slab's atoms are marked (s) and the layer's (l), and z is from the slab's highest atom under the layer alone. Atoms count as bonded within 1.22 times the sum of their covalent radii plus 0.1 Å, and hollows of different stacking aren't told apart. Wavenumbers are with the slab held still, so by the reduced mass the stretch of a bond to one of its atoms is too low, by up to about half where that atom is much the lighter. The layer is held still too, so the stretch of a heavy atom's bond to one of its light atoms can be several times too low. The layer's copies are spectators, and whatever the equation names is added to them. Every structure has that same count, which stay whole on the slab but are arranged anew, and its energy is taken against the layer alone, as its own search arranged it, which needn't be the lowest way. What is added can squeeze the spectators into the rest of a small cell, which can cost more than on a wide face at this coverage. Only a metal atom that is added, bare or in a complex, may bond to spectators, and not if one of its ligands is their like. Any other bond to one counts as another species, and so as another step. Whether such a layer would form, or last at a process's temperature, isn't tested here. Each reactant and product is at its lowest found, in a cell of its own with the whole layer. But CoCp(CO)2* was sought by landing the free molecule, so a lower form may lie behind a barrier. A path may pass through such a form, and the values still count from the given one.", "the_layer_alone_in_rev-vdW-DF2": {"copies_by_their_bonds": {"N to 1 Co and 1 Si": 4}}, "search": "The learned potential PET-MAD began 18 scans and 40 guesses with the bonds half made, tried tops in 112 further arrangements of the spectators, and refined the lowest. DFT tried 3 of its lowest paths, and a lower one may exist. Moves between sites, of the spectators too, are taken to be faster than the step.", "known_errors": ["Against 15 barriers of small molecules on Ru, Rh, Ir and NiAl, derived from measurements (three are those of functionals that match molecular beams, one of them RPBE), the mean absolute error was 0.41 eV (46% of the mean size) in rev-vdW-DF2, 0.50 (55%) in r²SCAN+rVV10, 0.35 (39%) in optB88-vdW and 0.16 (18%) in RPBE. On average rev-vdW-DF2 put the 7 from the gas 0.56 eV (77%) too low, the 5 splittings on the surface 0.29 eV (31%) too low and the 3 recombinations 0.28 eV (22%) too high. In rev-vdW-DF2, 29 differences between them of over 0.2 eV (0.87 on average) were 58% off, and 86% had the right sign. So rev-vdW-DF2 missed our pass mark (0.2 eV and 25%, with differences under 50% off and 85% right in sign). RPBE met it. Trends between faces are barely tested. No measured case had a halogen, a precursor or a large ligand, or was on Mo or a silicide.", "In all 26 whole reactions that were checked against tabulated enthalpies (of metal halides, carbonyls and RuO₄), all four methods put the way from the gaseous precursor to the film too far uphill, by a mean 1.6 to 1.9 eV a molecule (47% to 57% of the mean size). Their spread doesn't show this error, and how it's shared among the steps is unknown.", "That check is of clean faces. Among spectators only two values were checked, water's binding among O on Ru and CO's barrier to burning among O on Rh (with 0.44 of a layer, against the measured 0.5), and the mean absolute error was 0.18 eV (20% of the mean size) in rev-vdW-DF2, 0.33 (37%) in r²SCAN+rVV10, 0.18 (21%) in optB88-vdW and 0.27 (30%) in RPBE. These are too few for a pass.", "A lower arrangement may exist. A fragment that is no step's reactant has seldom had such a start.", "Of 161 random states and tops on covered faces, a search twice as long from another seed found one lower by over 0.1 eV for 29 (18%), by 1.12 eV at most, and only a higher one for 25. It found one for 1 of the 2 that had none.", "In 14 random cases with no spin in the narrower cells, VASP's r²SCAN+rVV10 gave the saddles' heights over their two ends within 0.008 eV of this program's on average (1.0% of their mean size), and 0.04 eV at worst."], "outcome": "The top is a saddle that was converged on DFT's forces, with a negative curvature along its mode. DFT relaxations from its two sides gave the structures before and after it. Those could stop at 0.05 eV/Å, so either may be a shelf and no true minimum.", "top_above_the_reactants_eV": {"covered": {"rev-vdW-DF2": 1.21, "r²SCAN+rVV10": 1.24, "optB88-vdW": 1.32, "RPBE": 1.34, "range": "0.13 eV, 10% of their mean size (0.11 eV without RPBE)"}, "clean": {"rev-vdW-DF2": 0.79, "r²SCAN+rVV10": 0.64, "optB88-vdW": 0.96, "RPBE": 1.02}}, "top_above_the_free_molecule_eV": {"covered": {"rev-vdW-DF2": 0.0, "r²SCAN+rVV10": -0.22, "optB88-vdW": 0.0, "RPBE": 2.0, "range": "2.22 eV, 400% of their mean size (0.22 eV without RPBE)", "signs": "differ, but only by RPBE's"}, "clean": {"rev-vdW-DF2": -0.53, "r²SCAN+rVV10": -0.98, "optB88-vdW": -0.36, "RPBE": 1.07}}, "rise_of_the_top_from_the_clean_face_eV": {"rev-vdW-DF2": 0.53, "r²SCAN+rVV10": 0.76, "optB88-vdW": 0.36, "RPBE": 0.92, "range": "0.56 eV, 87% of their mean size (0.40 eV without RPBE)", "signs": "agree"}, "entrance": "PET-MAD pressed the molecule through the layer onto the slab and lifted it off in several ways, and DFT relaxed only the highest point of the lowest one or two, with the height of its centre held and springs that keep its bonds from stretching far, which can raise it. A point whose layer then moved by over 0.8 Å is passed over, so the easiest way in may be lower. It lay 5.0 Å from the slab, and at -0.17 eV against the free molecule in rev-vdW-DF2. So no clear barrier over the gas was seen, but the potential may hide one further in.", "rates": {"about": "By transition-state theory, at kT/h over the highest in free energy of the top and the two sides, with no tunnelling, diffusion or count of equivalent paths. Where two fragments meet, a constant is per site, and is to be multiplied by both coverages. The adsorbate's atoms vibrate harmonically on a rigid slab, with imaginary modes and those under 50 cm⁻¹ raised to that, which understates the entropy of what is loosely bound. They leave out the layer's own vibrations and the entropy of its arrangements. The products apart have no energy here, so no rise to them is counted.", "°C": [200, 300, 400], "forward": {"rev-vdW-DF2_zero_point_change_to_the_top_eV": -0.16, "rev-vdW-DF2_prefactor_over_the_top_at_300_°C_per_s": "2.0e+12", "log10_rate_constant_per_s": {"rev-vdW-DF2": [1.1, 3.1, 4.5], "r²SCAN+rVV10": [0.8, 2.8, 4.3], "optB88-vdW": [-0.1, 2.1, 3.7], "RPBE": [-0.2, 2.0, 3.6], "range": [1.3, 1.1, 0.9], "range_without_RPBE": [1.2, 1.0, 0.8]}}, "from_the_gas": {"about": "Of an ideal gas that is trapped at every collision, and then either leaves or takes this step, on 15 sites a nm². It assumes a free way to where the path begins, which may be a ready hole in the layer, so the real chance may be orders of magnitude lower.", "collisions_per_site_and_s_at_10_Pa": [6000.0, 5500.0, 5000.0], "log10_chance_per_collision_if_the_way_in_is_free": {"rev-vdW-DF2": [-4.9, -5.0, -5.1], "r²SCAN+rVV10": [-2.6, -3.1, -3.4], "optB88-vdW": [-4.9, -5.0, -5.0], "RPBE": [-26.2, -22.6, -20.0], "range": [23.6, 19.5, 16.6], "range_without_RPBE": [2.3, 1.9, 1.7]}}}, "in_rev-vdW-DF2": {"apart": {"CoCp(CO)2*": "Co to 1 Co and 1 Si; C to 1 Co"}, "along_the_path": {"before": {"eV_against_the_top_on_the_structures_mesh": -1.11, "parting_C10–H11_Å": 1.09, "bonded": "Co to 1 Co and 1 Si; C to 1 Co"}, "top": {"eV_against_the_top_on_the_structures_mesh": 0.0, "parting_C10–H11_Å": 1.38, "bonded": "Co to 1 Co and 1 Si; C to 1 Co and 1 Si; H to 1 Co; C to 1 Co"}, "after": {"eV_against_the_top_on_the_structures_mesh": -0.27, "parting_C10–H11_Å": 2.06, "bonded": "Co to 1 Co and 1 Si; C to 1 Co and 1 Si; H to 1 Co and 1 Si; C to 1 Co"}}, "at_the_top": {"bonds_to_the_slab_Å": {"Co1–Si(s)": [2.32], "Co1–Co(s)": [2.63], "C10–Co(s)": [2.07], "C10–Si(s)": [2.26], "H11–Co(s)": [1.55], "C12–Co(s)": [1.84]}, "own_bonds_Å": {"Co1–C2": 2.1, "Co1–C4": 2.11, "C2–C4": 1.41, "Co1–C6": 2.08, "C4–C6": 1.43, "Co1–C8": 2.12, "C6–C8": 1.43, "Co1–C10": 2.15, "C2–C10": 1.47, "C8–C10": 1.45, "C10–H11": 1.38, "Co1–C12": 2.0, "C12–O13": 1.2, "Co1–C14": 1.73, "C14–O15": 1.16}, "bader_charge_e": -0.76, "bader_charges_e": {"Co1": 0.49, "C2": -0.13, "C4": -0.09, "C6": -0.1, "C8": -0.12, "C10": -0.35, "C12": 0.64, "O13": -1.14, "C14": 0.9, "O15": -1.15}, "work_function_eV": {"the_layer_alone": 3.52, "with_it": 3.5}, "wavenumbers_cm-1": "483i 56 72 85 92 111 138 173 199 237 239 329 340 361 387 416 449 487 511 548 553 583 642 788 807 816 829 877 896 978 1025 1047 1093 1160 1264 1326 1382 1389 1715 1757 1952 3090 3101 3129 3147", "to_the_nearest_spectators_Å": ["H11–H(l) 1.98", "H9–H(l) 2.55", "O15–H(l) 2.89"], "structure_Å": "Co1 0.00 0.00 2.05; C2 -1.63 -1.30 2.27; H3 -2.62 -1.09 1.88; C4 -1.15 -0.94 3.55; H5 -1.71 -0.41 4.32; C6 0.22 -1.34 3.63; H7 0.89 -1.17 4.47; C8 0.56 -2.01 2.42; H9 1.54 -2.43 2.16; C10 -0.58 -2.00 1.53; H11 -0.80 -3.27 1.02; C12 -1.17 1.56 1.56; O13 -1.70 2.27 2.35; C14 1.28 1.06 2.53; O15 2.13 1.69 3.02; Co(s) -0.81 1.11 -0.19; Si(s) 0.42 -0.78 -0.10; Co(s) -0.79 -2.70 -0.42; H(l) -2.25 -4.46 1.67; H(l) 3.41 -4.07 2.72; H(l) 4.71 0.44 2.69"}}, "notes": ["In RPBE the reactant lies above the free molecule at this structure, so barriers and rates from that state mean little there."], "run_times": ["a search for a fragment's layers with the learned potential PET-MAD (234 atoms): 5,157 s on 16 vCPUs (AMD EPYC).", "anneals by molecular dynamics, and relaxations with a learned potential, and not DFT (180 atoms): 103 s on one shared H100.", "relaxations with a learned potential, and not DFT (180 atoms): 1 s on one shared H100.", "rev-vdW-DF2 relaxation of a slab in our DFT code, 5 runs (180 atoms): 101 to 368 s each on 16 vCPUs (AMD EPYC, Intel Xeon).", "rev-vdW-DF2 single point on a slab in our DFT code, with a search for lower electronic states, 4 runs (180 to 195 atoms): 62 to 1,088 s each on 16 vCPUs (AMD EPYC, Intel Xeon).", "a search for a fragment's poses with the learned potential PET-MAD (159 atoms): 2,742 s on 16 vCPUs (AMD EPYC).", "a search for a step's saddles with the learned potential PET-MAD, 2 runs (159 to 195 atoms): 2,851 to 3,590 s each on 16 vCPUs (AMD EPYC).", "a search for a fragment's poses among spectators with the learned potential PET-MAD (195 atoms): 1,875 s on 16 vCPUs (AMD EPYC).", "rev-vdW-DF2 search for a saddle and its ends in our DFT code, with the learned potential PET-MAD choosing the steps (195 atoms): 3,174 s on 16 vCPUs (Intel Xeon).", "r²SCAN+rVV10 single point on a slab in our DFT code, with a search for lower electronic states, 2 runs (180 to 195 atoms): 347 to 381 s each on 16 vCPUs (AMD EPYC).", "optB88-vdW single point on a slab in our DFT code, with a search for lower electronic states, 2 runs (180 to 195 atoms): 186 to 307 s each on 16 vCPUs (Intel Xeon).", "RPBE single point on a slab in our DFT code, with a search for lower electronic states, 2 runs (180 to 195 atoms): 77 to 82 s each on 16 vCPUs (AMD EPYC).", "rev-vdW-DF2 force constants of an adsorbate by finite differences in our DFT code, 3 runs (195 atoms): 922 to 1,274 s each on 16 vCPUs (AMD EPYC, Intel Xeon)."]}